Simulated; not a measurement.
{"formula": "Y3Ag2Al3", "space_group": "Cmcm", "property": "orbital make-up of the electronic states", "method": {"name": "r²SCAN, with Löwdin's projections of the states", "program": "our DFT code", "known_error": "In our tests on 61 crystals, our DFT code and VASP agreed within 0.05 eV on a centre and 1 point on a share nine times in ten, but another choice of orbitals often changes a share by 10 to 60% of itself, and typically moves a centre by 0.1 eV, or by 0.3 for an early metal's d and 0.7 for a metal's p."}, "notes": ["Our DFT code projects the states on free atoms' orbitals, made orthogonal by Löwdin's method, and our own script averages over energy, so counts and shares are approximate.", "A shell's centre is the mean energy of the middle 80% of its filled states, over all its element's atoms, and its marks are the means around their 10% and 90% points. Its count includes its share of the bonds, so a formally empty shell has one too.", "Energies are from the Fermi level, and states are counted down to −12 eV, or −17 for Y 4d and Al 3p. A shell may have gaps between its marks, so its centre is a mean and needn't be a level. Weight in a distant band can pull a mark far out, and the centre too.", "Densities of states are of both spins, and are converged to about 5%, except beside narrow peaks and in dips. Those at the Fermi level are averaged over about 0.1 eV, so beside a steep edge they take in its tail.", "The rest of the states lies in shells that aren't named, such as most elements' outer s, or in no orbital, as between the atoms. Most metals' empty p shells aren't projected on, so their neighbours' counts and shares take in part of that weight.", "The d shell of Y is wide enough to take in part of the neighbours' states, so its weight in the filled states and at the Fermi level can be too high."], "structure": {"cell": {"a": 4.498, "b": 10.734, "c": 14.863}, "sites": [["Y", "4c", 0, 0.1375, 0.25], ["Y", "8f", 0, 0.4115, 0.11], ["Ag", "8f", 0, 0.2953, 0.5993], ["Al", "4c", 0, 0.8454, 0.25], ["Al", "8f", 0, 0.1127, 0.038]], "relaxed_in": "r²SCAN", "starting_structure": "a calculated one from the Alexandria database"}, "values": {"filled_shells": {"Y 4d": {"electrons_per_atom": 2.0, "centre_eV": -1.77, "lower_mark_eV": -5.4, "upper_mark_eV": -0.2}, "Ag 4d": {"electrons_per_atom": 9.7, "centre_eV": -5.41, "lower_mark_eV": -6.0, "upper_mark_eV": -4.6}, "Al 3p": {"electrons_per_atom": 2.6, "centre_eV": -1.97, "lower_mark_eV": -5.4, "upper_mark_eV": -0.3}}, "states_at_the_fermi_level_per_eV_per_atom": 0.57, "mean_states_per_eV_per_atom_in_ranges_from_the_fermi_level": {"−1.5 to 0 eV": 0.69, "−0.3 to 0 eV": 0.7, "0 to 0.3 eV": 0.46, "0 to 1.5 eV": 0.53}, "shares_at_the_fermi_level_percent": {"Y 4d": 54, "Al 3p": 33, "Ag 4d": 3, "the rest": 10}, "states_at_the_fermi_level_per_eV_per_atom_of_its_element": {"Y 4d": 0.82, "Ag 4d": 0.07, "Al 3p": 0.51}}, "ground_state": {"method": "r²SCAN", "program": "our DFT code", "energy_above_hull_meV_per_atom": 25, "magnetic_order": "none"}, "notes_on_the_results": {"notes": ["Within 1.5 eV of the Fermi level the density of states, per eV and atom and averaged over about 0.1 eV, is highest (0.88) at −0.40 eV. It stays above half of that from −1.63 to +0.18 eV, which reaches beyond those 1.5 eV. Within 1.5 eV of the Fermi level it is lowest (0.24) at +1.25 eV."]}, "run_times": {"this_property": ["Our DFT code, r²SCAN single point with density of states (16 atoms, 243 k-points, 1,280-point k-mesh for the density of states): 49 s on 16 vCPUs (AMD EPYC)."]}}